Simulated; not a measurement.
{"formula": "Y2Cu15Al2", "space_group": "R-3m", "property": "electric field gradients and quadrupole couplings", "method": {"name": "r²SCAN", "program": "dft", "known_error": "In our tests on 74 crystals, 83 quadrupole couplings of various elements lay typically 10% from the measured ones, and within 25% four times in five, though small ones can be far off."}, "notes": ["The gradients are for atoms at rest. Vzz is the tensor's principal value of largest size. A coupling is the size of eQVzz/h, for the isotope's tabulated quadrupole moment Q (Stone, IAEA, INDC(NDS)-0833, 2021). A site's number counts its element's sites in the structure's order."], "caution": "Some of these results are doubtful; see the notes after them.", "structure": {"cell": {"a": 8.468, "c": 12.582}, "sites": [["Y", "6c", 0, 0, 0.3496], ["Cu", "9d", 0.5, 0, 0.5], ["Cu", "18f", 0.2942, 0, 0], ["Cu", "18h", 0.1669, 0.8331, 0.4858], ["Al", "6c", 0, 0, 0.1031]], "relaxed_in": "r²SCAN", "starting_structure": "a calculated one from the Alexandria database"}, "values": {"sites": {"Y": {"Vzz_1e21_V_per_m2": -0.2, "asymmetry": 0.0}, "Cu1": {"Vzz_1e21_V_per_m2": 1.93, "asymmetry": 0.75, "Vzz_axis": "towards a neighbouring Al", "isotope": "63Cu", "quadrupole_coupling_size_MHz": 10.2, "highest_NQR_line_MHz": 5.58}, "Cu2": {"Vzz_1e21_V_per_m2": -3.52, "asymmetry": 0.12, "Vzz_axis": "at 20° to its shortest bond (to Cu)", "isotope": "63Cu", "quadrupole_coupling_size_MHz": 18.7, "highest_NQR_line_MHz": 9.4}, "Cu3": {"Vzz_1e21_V_per_m2": -3.2, "asymmetry": 0.44, "Vzz_axis": "at right angles to c", "isotope": "63Cu", "quadrupole_coupling_size_MHz": 17.0, "highest_NQR_line_MHz": 8.8}, "Al": {"Vzz_1e21_V_per_m2": -0.79, "asymmetry": 0.0, "isotope": "27Al", "quadrupole_coupling_size_MHz": 2.82, "highest_NQR_line_MHz": 0.845}}}, "ground_state": {"method": "r²SCAN", "program": "dft", "energy_above_hull_meV_per_atom": 31, "magnetic_order": "none"}, "notes_on_the_results": {"notes": ["By Löwdin's projections, Cu1's d orbitals hold 9.75 electrons, and dxy + dx²−y² − (dxz + dyz)/2 − dz² is +0.02, with z along the axis of Vzz; Cu2's d orbitals hold 9.76 electrons, and dxy + dx²−y² − (dxz + dyz)/2 − dz² is 0.00, with z along the axis of Vzz; Cu3's d orbitals hold 9.75 electrons, and dxy + dx²−y² − (dxz + dyz)/2 − dz² is 0.00, with z along the axis of Vzz. These counts move charge from anions to cations, so they compare only between sites with like neighbours, and to about 0.03 electron. A positive imbalance makes Vzz more positive, but uneven p orbitals, which aren't counted, often outweigh it.", "At Y and Al, a coarser mesh of k-points may change the gradient by up to a quarter, or by 0.04 × 10²¹ V/m² where it is small."]}, "run_times": {"this_property": ["r²SCAN single point with electric field gradients, 2 runs (19 atoms): 16 s (864 k-points) and 23 s (400 k-points) on 16 vCPUs.", "r²SCAN single point (19 atoms, 400 k-points): 15 s on 16 vCPUs (AMD EPYC).", "Together these used 14 vCPU-minutes."]}}